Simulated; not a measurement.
{"formula": "Sb2S3", "space_group": "C2/m", "property": "phonon spectrum", "method": {"name": "harmonic phonons by finite displacements in r²SCAN+rVV10", "program": "The DFT code for the forces and phonopy 4.13 for the interpolation, with our own scripts for the force constants and sums", "known_error": "In our tests of r²SCAN on insulators without moments, the highest optical frequency at Γ, without any longitudinal shift, was typically 1.3% from the measured one (91 crystals) and the entropy at 298 K 1.2% (62), with nine in ten within about 6 and 4%, but one soft polar mode was 30% too low."}, "notes": ["The force constants are from frozen waves at 6 distinct wavevectors, on a superlattice that is at least 7 Å across.", "The LO–TO splitting is from Born charges and ε∞ found by perturbation theory with r²SCAN.", "The optical frequencies at Γ are without the shift of the longitudinal modes.", "The sums over the modes are given whether or not the crystal survives to each temperature, and leave out anharmonicity and thermal expansion.", "An instability between the calculated wavevectors could be missed, as could a weak one to a uniform strain.", "The Debye temperature is that of a Debye spectrum with the same mean frequency, and can lie far from the usual one, which rests on the sound waves.", "The dispersion's lines are in the reciprocal axes of the conventional cell, and run from Γ up to the wave that doubles the primitive cell. A point with * is interpolated, which is least sure for the lowest branches, and can make a real mode imaginary. At ζ = 0 the longitudinal modes have their shift for that direction. On a superlattice under 10 Å across, a low mode with * can be off by half or more, as one was in our test of HfVGe. Here the interpolation may well make the lowest modes too soft.", "Wavevectors q are in the reciprocal axes of the conventional cell.", "The values leave out spin–orbit coupling.", "The remaining notes are on the crystal's structure and ground state.", "The gap in r²SCAN+rVV10 is typically 20 to 30% too narrow, by our tests."], "caution": "Some of these results are doubtful; see the notes after them.", "structure": {"cell": {"a": 14.374, "b": 3.793, "c": 9.482, "beta": 97.82}, "sites": [["Sb", "4i", 0.0068, 0, 0.2928], ["Sb", "4i", 0.2461, 0, 0.6832], ["S", "4i", 0.1509, 0, 0.1715], ["S", "4i", 0.3533, 0, 0.5034], ["S", "4i", 0.4301, 0, 0.1468]], "relaxed_in": "r²SCAN+rVV10", "starting_structure": "a guess, made by putting other elements into another crystal's structure, and relaxing or resizing it with learned potentials"}, "values": {"has_imaginary_modes": null, "highest_frequency_cm-1": 352, "optical_frequencies_at_gamma_cm-1": [38, 44, 44, 50, 55, 58, 101, 104, 123, 124, 126, 131, 185, 189, 206, 206, 207, 230, 234, 248, 261, 283, 294, 315, 317, 332, 340], "highest_longitudinal_frequency_at_gamma_cm-1": 352, "frequencies_at_zone_boundary_cm-1": {"q = (0, 0, 1/2)": [10, 19, 30, 38, 43, 47, 49, 52, 57, 107, 107, 111, 125, 128, 137, 183, 189, 204, 204, 215, 231, 235, 260, 262, 285, 292, 316, 317, 331, 346], "q = (1, 0, 1/2)": [21, 21, 35, 48, 50, 53, 54, 59, 59, 97, 99, 116, 123, 129, 142, 183, 188, 206, 207, 211, 231, 233, 246, 261, 285, 310, 317, 324, 330, 349], "q = (1, 0, 0)": [24, 32, 35, 40, 51, 53, 55, 57, 65, 98, 98, 116, 131, 133, 135, 181, 189, 204, 204, 219, 231, 235, 255, 261, 286, 311, 317, 324, 329, 348], "q = (1/2, 1/2, 0)": [37, 42, 71, 76, 78, 82, 87, 89, 101, 106, 111, 119, 135, 142, 156, 159, 202, 205, 216, 224, 229, 231, 256, 265, 270, 277, 299, 304, 323, 324], "q = (1/2, 1/2, 1/2)": [37, 42, 71, 74, 78, 83, 88, 88, 98, 107, 109, 122, 138, 142, 152, 160, 202, 205, 220, 221, 228, 231, 258, 263, 274, 274, 298, 305, 323, 323]}, "dispersion_cm-1": {"(ζ, 0, 0)": {"ζ = 0": [0, 0, 0, 38, 44, 44, 50, 56, 58, 104, 113, 123, 125, 126, 131, 185, 189, 207, 207, 222, 230, 234, 260, 261, 294, 301, 317, 322, 332, 347], "ζ = 1/2*": [19, 22, 29, 36, 45, 50, 53, 55, 62, 101, 106, 119, 128, 129, 134, 183, 189, 205, 206, 220, 230, 235, 258, 261, 290, 306, 317, 323, 330, 348], "ζ = 1": [24, 32, 35, 40, 51, 53, 55, 57, 65, 98, 98, 116, 131, 133, 135, 181, 189, 204, 204, 219, 231, 235, 255, 261, 286, 311, 317, 324, 329, 348]}, "(0, ζ, 0)": {"ζ = 0": [0, 0, 0, 38, 44, 50, 55, 57, 58, 101, 104, 124, 126, 131, 185, 189, 198, 206, 207, 210, 230, 248, 261, 283, 294, 296, 315, 317, 332, 340], "ζ = 1/2*": [38, 42, 70, 75, 78, 82, 88, 89, 102, 106, 110, 120, 135, 142, 157, 158, 203, 204, 217, 223, 228, 232, 256, 264, 270, 278, 298, 305, 322, 325], "ζ = 1": [24, 32, 35, 40, 51, 53, 55, 57, 65, 98, 98, 116, 131, 133, 135, 181, 189, 204, 204, 219, 231, 235, 255, 261, 286, 311, 317, 324, 329, 348]}, "(0, 0, ζ)": {"ζ = 0": [0, 0, 0, 38, 44, 44, 50, 55, 58, 102, 104, 123, 124, 126, 131, 185, 189, 207, 207, 216, 230, 234, 261, 261, 284, 294, 315, 317, 332, 346], "ζ = 1/4*": [7, 14, 19, 38, 43, 45, 50, 54, 57, 103, 106, 117, 125, 126, 135, 184, 189, 205, 206, 216, 231, 235, 260, 262, 284, 293, 315, 317, 331, 346], "ζ = 1/2": [10, 19, 30, 38, 43, 47, 49, 52, 57, 107, 107, 111, 125, 128, 137, 183, 189, 204, 204, 215, 231, 235, 260, 262, 285, 292, 316, 317, 331, 346]}}, "density_of_states": {"bin_width_cm-1": 20, "percent_of_modes": [1, 5, 9, 7, 8, 9, 7, 3, 3, 3, 8, 10, 4, 5, 6, 6, 6, 1]}, "mean_frequency_cm-1": 172, "mean_frequency_by_element_cm-1": {"Sb": 107, "S": 215}, "debye_temperature_of_the_mean_frequency_K": 330, "widest_gap_cm-1": 0, "zero_point_energy_meV_per_atom": 32.0, "vibrational_free_energy_meV_per_atom": {"50 K": 31, "100 K": 26, "200 K": 4, "298 K": -28, "600 K": -168, "1000 K": -414}, "vibrational_entropy_J_per_K_mol_atoms": {"50 K": 5.6, "100 K": 13.8, "200 K": 26.7, "298 K": 35.7, "600 K": 52.5, "1000 K": 65.0}, "isochoric_heat_capacity_J_per_K_mol_atoms": {"50 K": 8.3, "100 K": 15.4, "200 K": 21.4, "298 K": 23.2, "600 K": 24.5, "1000 K": 24.8}, "isochoric_specific_heat_at_298_K_J_per_g_K": 0.342, "mean_on_site_force_constant_N_per_m": {"Sb": 126, "S": 99}, "rms_displacement_along_one_axis_at_298_K_Å": null, "rms_displacement_along_one_axis_at_0_K_Å": null, "rms_displacement_by_axis_at_298_K_Å": null}, "measured": ["Measured on Sb2S3 (phase not stated): Debye temperature 310 K (80 K).", "Measured on Sb2S3 (orthorhombic, Pnma): Debye temperature 310 K.", "Measured on Sb2S3 (Pnma): heat capacity 120.1 J/(mol K) (298 K).", "Measured on Sb2S3 (stibnite, Pnma): heat capacity 118 J/(mol K) (273 K).", "Measured on Sb2S3 (black, Pnma): heat capacity 28.65 cal/(mol K), or 23.97 J/(K·mol of atoms) (298 K).", "Measured on Sb2S3 (stibnite, Pnma): standard entropy 182 J/(mol K), or 36.4 J/(K·mol of atoms) (298.15 K).", "Measured on Sb2S3 (orthorhombic, Pnma): standard entropy 182 J/(mol K).", "Measured on Sb2S3 (Pnma): standard entropy 182 J/(mol K) (298.15 K, evaluated compilation)."], "ground_state": {"method": "r²SCAN+rVV10", "program": "dft", "energy_above_hull_meV_per_atom": 41, "magnetic_order": "none"}, "notes_on_the_results": {"notes": ["No mode is imaginary at the wavevectors that were calculated. Between them the interpolation dips to 4i cm⁻¹ in a few modes, which is probably its own error.", "The zone's boundary is listed only where a wave doubles the cell. The softest mode there has 76% of its kinetic energy on Sb and 24% on S, and moves the atoms mostly along a.", "The spectrum has no gap wider than 6 cm⁻¹.", "The displacements are unsettled and may be far off, and the sums at 50 to 200 K are less sure than the rest, since they rest on the longest waves, which the interpolation makes too soft.", "A mode at Γ or on the zone's boundary is too soft, beside the calculation's noise, to be sure of its frequency or that it's real.", "The remaining notes are on the crystal's structure and ground state.", "Started from a learned potential's guess instead, DFT relaxes the crystal into another form, with space group C2/m and 24.91 Å³ per atom, which is 13 meV per atom lower.", "The crystal lies 41 meV per atom above another structure of this formula, one from the Materials Project in space group Pnma."]}, "run_times": {"this_property": ["r²SCAN+rVV10 single point (10 atoms, 120 k-points): 18 s on 4 vCPUs (AMD EPYC).", "r²SCAN+rVV10 single point, 82 runs: from 5 s (10 atoms, 120 k-points) to 24 s (20 atoms, 60 k-points) on 16 vCPUs (AMD EPYC), summing to 23 min.", "r²SCAN DFPT permittivity and Born charges with their ground state (10 atoms, 108 k-points, further k-points of its own for the field's response): 33 s on 16 vCPUs (AMD EPYC).", "phonopy, phonon spectrum and thermal properties from given force constants (10 atoms): 3 s on 4 vCPUs (AMD EPYC).", "phonopy, phonon density of states from given force constants (10 atoms): 2 s on 4 vCPUs (AMD EPYC).", "phonopy, phonon dispersion from given force constants (10 atoms): 1 s on 4 vCPUs (AMD EPYC).", "Together these used 6.2 vCPU-hours."]}}